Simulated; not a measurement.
{"formula": "ScFe6Zn6", "space_group": "Immm", "property": "a calculation that gave no result", "of": {"calculation": "magnetocrystalline anisotropy", "settings": {"functional": "r2SCAN", "self-consistent": false}}, "method": {"name": "magnetocrystalline anisotropy, for the crystal as relaxed in r²SCAN", "program": "dft"}, "notes": ["The remaining notes are on the crystal's structure and ground state.", "r²SCAN puts the magnetic metals Cr, Fe and Co too low in energy beside many of their compounds, so one that has been made can seem unstable, most of all where that element is among its competing phases.", "r²SCAN can give a metal moments that are too large, or that the real one lacks, and can choose the wrong order."], "caution": "The crystal's structure or ground state is in some doubt; see the notes after the results.", "structure": {"cell": {"a": 4.868, "b": 8.531, "c": 8.613}, "sites": [["Sc", "2a", 0, 0, 0], ["Fe", "4j", 0.5, 0, 0.2214], ["Fe", "8k", 0.25, 0.25, 0.25], ["Zn", "4g", 0, 0.3477, 0], ["Zn", "4h", 0, 0.2952, 0.5], ["Zn", "4i", 0, 0, 0.3376]], "relaxed_in": "r²SCAN", "starting_structure": "a calculated one from the Alexandria database"}, "ground_state": {"method": "r²SCAN", "program": "dft", "energy_above_hull_meV_per_atom": 128, "magnetic_order": "ferrimagnetic", "kind_of_order_is_decided_in_this_method": false}, "notes_on_the_results": {"notes": ["The anisotropy is not settled, since the spins' response to spin–orbit coupling comes out unstable. An unstable response may be the method's fault, or the calculated collinear order may be no minimum.", "The remaining notes are on the crystal's structure and ground state.", "The magnetic order is undecided, since the lowest states are too close to rank with confidence."]}, "run_times": {"this_calculation": ["r²SCAN single point with force-theorem magnetic anisotropy, stopped by an error, 3 runs (13 atoms, 324 k-points, spin-polarised): 94 s to 3.4 min each on 16 vCPUs (Intel Xeon), summing to 6.7 min."]}}